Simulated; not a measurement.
{"formula": "Li2Ba2RuO6", "space_group": "C2/m", "property": "band gap", "method": {"name": "HSE06, without phonons or spin–orbit coupling", "program": "dft", "known_error": "In our one test on a magnet of a 4d or 5d metal HSE06's gap was about 2 eV wider than the measured one, and in 44 magnetic insulators of 3d metals it missed by 0.7 eV on average."}, "notes": ["The least direct gap is taken within one spin.", "HSE06's band edges were sought on its k-mesh, at points where the ground state's bands lie at or near their edges, and where its own levels pointed to a narrower gap. So a place that symmetry doesn't fix is usually taken from those bands, and is only rough.", "Coordinates of k are in the reciprocal axes of the conventional cell.", "The remaining notes are on the crystal's structure and ground state.", "Without a U, r²SCAN can turn an insulating oxide or halide with moments into a metal.", "r²SCAN can give a metal moments that are too large, or that the real one lacks, and can choose the wrong order."], "caution": "Some of these results are doubtful; see the notes after them.", "values": {"band_gap_eV": 1.0, "gap_type": "indirect", "valence_top_at": "zone-boundary point k = (1, 0, 0)", "conduction_bottom_at": "near k = (0, 0.33, 0)", "least_direct_gap_eV": 1.13, "least_direct_gap_at": "near k = (0, 0.33, 0)"}, "structure": {"cell": {"a": 9.762, "b": 5.786, "c": 6.652, "beta": 131.84}, "sites": [["Li", "4i", 0.4573, 0, 0.303], ["Ba", "4i", 0.2371, 0, 0.7031], ["Ru", "2a", 0, 0, 0], ["O", "4i", 0.2641, 0, 0.3054], ["O", "8j", 0.0255, 0.2334, 0.823]], "relaxed_in": "r²SCAN", "starting_structure": "a calculated one from the Alexandria database"}, "ground_state": {"method": "r²SCAN", "program": "dft", "energy_above_hull_meV_per_atom": 39, "band_gap_eV": 0.0, "magnetic_order": "ferromagnetic"}, "notes_on_the_results": {"notes": ["Both edges belong to the majority spin.", "HSE06 can hold up moments and open a false gap in a compound of a 4d or 5d metal that is really a metal, as many ruthenates and molybdates are.", "The structure was relaxed as a metal's, since r²SCAN leaves it no gap.", "The remaining notes are on the crystal's structure and ground state.", "The crystal's relaxation began in space group R-3m with 11 atoms in the primitive cell, and didn't keep that symmetry.", "The ground state leaves out spin–orbit coupling, which is strong on Ru, and can change or remove the moments, and with them the order and any gap."]}, "run_times": {"this_property": ["HSE06 single point with band energies (11 atoms, 108 k-points, bands at 12 k-points, spin-polarised): 61 s on 16 vCPUs (Intel Xeon)."]}}